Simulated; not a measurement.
{"formula": "NiCuSn2", "space_group": "Pmma", "property": "relaxed structure and formation energy", "method": {"name": "r²SCAN", "program": "dft", "known_error": "On alloys and other crystals with few anions or none in our tests, it missed measured formation enthalpies by 0.05 eV per atom and volumes by 1.5% on average. Its competing phases and elements may have used any of our builds. Put on one zero, their energies agreed within 0.13 meV per atom in nine of ten, but about one magnetic run in fifty ended in another state."}, "notes": ["A learned potential took the relaxation's first steps, and DFT finished it. No distortion of lower symmetry was looked for, except any that an order of spins or orbitals brings, so the crystal may be unstable against one.", "The values with spin–orbit coupling rest on a further run, with no atom moved. All the others leave it out.", "The hull is built from a list of measured and predicted phases of these elements, in the same method. Most of those were relaxed by a learned potential and then loosely by DFT, which in a few left the potential's cell as it was.", "In our tests the cohesive energies of 22 transition metals missed by 0.4 eV per atom on average, and a compound carries its elements' errors in proportion.", "The states at the Fermi level are averaged over about 0.1 eV.", "A label such as Sn1 counts that element's sites, in the structure's order.", "The formation energy is relative to ferromagnetic fcc Ni, fcc Cu and grey Sn.", "r²SCAN puts grey tin, the reference for Sn, about 0.1 eV per atom too far below white tin, the metal (against the real difference in Mehl et al., arXiv:2010.07168). So a metal's formation energy can be about 0.1 eV too high for each Sn atom, as our fit to measured intermetallics also finds, with a wide scatter. That changes its energy above the hull only where elemental Sn is a competing phase."], "values": {"formation_energy_eV_per_atom": -0.022, "energy_above_hull_meV_per_atom": 97, "cohesive_energy_eV_per_atom": 3.79, "band_gap_eV": 0.0, "states_at_fermi_level_per_eV_per_atom": 0.43, "unenhanced_sommerfeld_coefficient_mJ_per_K2_per_mol_of_atoms": 1.01, "density_g_per_cm3": 8.23, "volume_Å3_per_atom": 18.15, "magnetic_order": "none", "formation_energy_with_spin_orbit_eV_per_atom": -0.019, "band_gap_with_spin_orbit_eV": 0.0, "states_at_fermi_level_with_spin_orbit_per_eV_per_atom": 0.43, "dimensions_of_bonding": 3, "is_polar": false, "nearest_neighbours_Å": {"Cu–Cu": 2.51, "Ni–Sn": 2.54}, "neighbours": {"Ni": "5 Sn (2 at 2.54, 2 at 2.56 and 1 at 2.62 Å) and 4 Cu at 2.61 Å", "Cu": "2 Cu at 2.51 Å, 4 Ni at 2.61 Å and 6 Sn (4 at 2.80 and 2 at 2.99 Å)", "Sn1": "3 Ni (2 at 2.54 and 1 at 2.62 Å) and 4 Cu at 2.80 Å", "Sn2": "2 Ni at 2.56 Å (103° apart), 2 Cu at 2.99 Å and 2 Sn at 3.10 Å"}, "shortest_distances_of_other_pairs_Å": {"Ni–Ni": 3.35}, "lowest_mixture_of_other_formulas": [{"formula": "Ni4Cu3Sn6", "space_group": "Cm", "share_of_atoms": 0.812, "formation_energy_eV_per_atom": -0.147, "structure_is_from": "our own calculations"}, {"formula": "Sn", "share_of_atoms": 0.125}, {"formula": "Cu", "share_of_atoms": 0.062}], "energy_above_that_mixture_meV_per_atom": 97}, "structure": {"cell": {"a": 5.024, "b": 3.993, "c": 7.237}, "sites": [["Ni", "2e", 0.25, 0, 0.1535], ["Cu", "2b", 0, 0.5, 0], ["Sn", "2e", 0.25, 0, 0.7909], ["Sn", "2f", 0.25, 0.5, 0.3749]], "relaxed_in": "r²SCAN", "before_relaxation": {"source": "a calculated one from the Alexandria database", "space_group": "Pmma", "cell": {"a": 5.146, "b": 4.018, "c": 7.109}, "sites": [["Ni", "2e", 0.25, 0, 0.1423], ["Cu", "2b", 0, 0.5, 0], ["Sn", "2e", 0.25, 0, 0.771], ["Sn", "2f", 0.25, 0.5, 0.3776]]}}, "notes_on_the_results": {"notes": ["Another structure of this formula, one built by analogy with a form of NiAuSn₂, in space group P-3m1, lies 86 meV per atom below the crystal. That structure has a formation energy of −0.108 eV per atom and 17.7 Å³ per atom, and is listed with 4 atoms in its primitive cell. On its own mesh of k-points, that structure's gap is zero in r²SCAN.", "No lower state came from starting with parallel or opposed spins."]}, "run_times": {"relaxation_and_ground_state": ["The learned potential PET-OMat, first guess at the structure, which DFT may not use (8 atoms): 8 s on 4 vCPUs (Intel Xeon).", "r²SCAN single point, 9 runs (8 atoms): from 11 s (224 k-points, light settings) to 30 s (630 k-points) on 4 vCPUs (Intel Xeon), summing to 2.7 min.", "r²SCAN single point, 4 runs (16 atoms, spin-polarised, light settings): from 16 s (120 k-points) to 22 s (128 k-points) on 16 vCPUs (Intel Xeon), summing to 71 s.", "r²SCAN relaxation, 2 runs (8 atoms): 13 s (280 k-points, 7 steps) and 24 s (630 k-points, 5 steps) on 16 vCPUs (Intel Xeon).", "r²SCAN single point with band energies (8 atoms, 320 k-points, bands at 264 k-points): 12 s on 16 vCPUs (Intel Xeon).", "r²SCAN single point with density of states (8 atoms, 128 k-points, 1,024-point k-mesh for the density of states): 29 s on 4 vCPUs (Intel Xeon).", "r²SCAN+SOC single point with density of states (8 atoms, 128 k-points, 1,024-point k-mesh for the density of states): 37 s on 16 vCPUs (Intel Xeon).", "Together these used 55 vCPU-minutes."]}}